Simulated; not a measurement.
{"formula": "Ba2NiGa7", "space_group": "P-4m2", "property": "orbital make-up of the electronic states", "method": {"name": "r²SCAN, with Löwdin's projections of the states", "program": "our DFT code", "known_error": "In our tests on 61 crystals, our DFT code and VASP agreed within 0.05 eV on a centre and 1 point on a share nine times in ten, but another choice of orbitals often changes a share by 10 to 60% of itself, and typically moves a centre by 0.1 eV, or by 0.3 for an early metal's d and 0.7 for a metal's p."}, "notes": ["Our DFT code projects the states on free atoms' orbitals, made orthogonal by Löwdin's method, and our own script averages over energy, so counts and shares are approximate.", "A shell's centre is the mean energy of the middle 80% of its filled states, over all its element's atoms, and its marks are the means around their 10% and 90% points. Its count includes its share of the bonds, so a formally empty shell has one too.", "Energies are from the Fermi level, and states are counted down to −12 eV, or −17 for Ba 5p, Ga 4s and Ga 4p. A shell may have gaps between its marks, so its centre is a mean and needn't be a level. Weight in a distant band can pull a mark far out, and the centre too.", "Densities of states are of both spins, and are converged to about 5%, except beside narrow peaks and in dips. Those at the Fermi level are averaged over about 0.1 eV, so beside a steep edge they take in its tail.", "The rest of the states lies in shells that aren't named, such as most elements' outer s, or in no orbital, as between the atoms. Most metals' empty p shells aren't projected on, so their neighbours' counts and shares take in part of that weight.", "The empty d shell of Ba is projected on for the shares, and not for the counts.", "The d shell of Ba is wide enough to take in part of the neighbours' states, so its weight at the Fermi level can be too high.", "These states are calculated without spin–orbit coupling, which would split Ba 5p."], "structure": {"cell": {"a": 4.471, "c": 10.762}, "sites": [["Ba", "2g", 0, 0.5, 0.2465], ["Ni", "1a", 0, 0, 0], ["Ga", "1b", 0.5, 0.5, 0], ["Ga", "1c", 0.5, 0.5, 0.5], ["Ga", "1d", 0, 0, 0.5], ["Ga", "2g", 0, 0.5, 0.6328], ["Ga", "2g", 0, 0.5, 0.8862]], "relaxed_in": "r²SCAN", "starting_structure": "a calculated one from the Alexandria database"}, "values": {"filled_shells": {"Ba 5p": {"electrons_per_atom": 5.9, "centre_eV": -13.43, "lower_mark_eV": -13.6, "upper_mark_eV": -11.9}, "Ni 3d": {"electrons_per_atom": 8.9, "centre_eV": -1.33, "lower_mark_eV": -2.1, "upper_mark_eV": -0.6}, "Ga 4s": {"electrons_per_atom": 1.1, "centre_eV": -6.38, "lower_mark_eV": -9.4, "upper_mark_eV": -2.4}, "Ga 4p": {"electrons_per_atom": 2.3, "centre_eV": -3.09, "lower_mark_eV": -8.7, "upper_mark_eV": -0.6}}, "states_at_the_fermi_level_per_eV_per_atom": 0.5, "mean_states_per_eV_per_atom_in_ranges_from_the_fermi_level": {"−1.5 to 0 eV": 0.71, "−0.3 to 0 eV": 0.5, "0 to 0.3 eV": 0.41, "0 to 1.5 eV": 0.31}, "shares_at_the_fermi_level_percent": {"Ga 4p": 48, "Ba 5d": 21, "Ni 3d": 18, "Ga 4s": 7, "the rest": 6}, "states_at_the_fermi_level_per_eV_per_atom_of_its_element": {"Ba 5d": 0.52, "Ni 3d": 0.91, "Ga 4s": 0.048, "Ga 4p": 0.34}}, "ground_state": {"method": "r²SCAN", "program": "our DFT code", "energy_above_hull_meV_per_atom": 84, "magnetic_order": "none"}, "notes_on_the_results": {"notes": ["Within 1.5 eV of the Fermi level the density of states, per eV and atom and averaged over about 0.1 eV, is highest (1.13) at −1.15 eV. It stays above half of that from −2.33 to −0.63 eV, which reaches beyond those 1.5 eV. Within 1.5 eV of the Fermi level it is lowest (0.15) at +0.90 eV."]}, "run_times": {"this_property": ["Our DFT code, r²SCAN single point with density of states, 2 runs (10 atoms, 256 k-points, 1,350-point k-mesh for the density of states): 31 to 35 s each on 16 vCPUs (AMD EPYC).", "Of these, the runs added for the analysis of the shells (methods run: r²SCAN) used 8.3 vCPU-minutes.", "Of these, the runs added for the analysis of the Fermi level (methods run: r²SCAN) used 9.3 vCPU-minutes.", "A calculation may also rest on runs that weren't added for it."]}}